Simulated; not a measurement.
{"formula": "LaAg2Au2", "space_group": "C2/m", "property": "relaxed structure and formation energy", "method": {"name": "r²SCAN", "program": "dft", "known_error": "On alloys and other crystals with few anions or none in our tests, it missed measured formation enthalpies by 0.05 eV per atom and volumes by 1.5% on average. Its competing phases and elements may have used any of our builds. Put on one zero, their energies agreed within 0.13 meV per atom in nine of ten, but about one magnetic run in fifty ended in another state."}, "notes": ["A learned potential took the relaxation's first steps, and DFT finished it. No distortion of lower symmetry was looked for, except any that an order of spins or orbitals brings, so the crystal may be unstable against one.", "The values with spin–orbit coupling rest on a further run, with no atom moved. All the others leave it out.", "The hull is built from a list of measured and predicted phases of these elements, in the same method. Most of those were relaxed by a learned potential and then loosely by DFT, which in a few left the potential's cell as it was.", "In our tests the cohesive energies of 22 transition metals missed by 0.4 eV per atom on average, and a compound carries its elements' errors in proportion.", "The states at the Fermi level are averaged over about 0.1 eV.", "The formation energy is relative to double hcp La, fcc Ag and fcc Au.", "Our list of phases has no other structure of this formula, so none was compared."], "values": {"formation_energy_eV_per_atom": -0.455, "energy_above_hull_meV_per_atom": 76, "cohesive_energy_eV_per_atom": 3.76, "band_gap_eV": 0.0, "states_at_fermi_level_per_eV_per_atom": 0.37, "unenhanced_sommerfeld_coefficient_mJ_per_K2_per_mol_of_atoms": 0.88, "density_g_per_cm3": 11.38, "volume_Å3_per_atom": 21.86, "magnetic_order": "none", "formation_energy_with_spin_orbit_eV_per_atom": -0.455, "band_gap_with_spin_orbit_eV": 0.0, "states_at_fermi_level_with_spin_orbit_per_eV_per_atom": 0.38, "dimensions_of_bonding": 3, "is_polar": false, "nearest_neighbours_Å": {"Au–Au": 2.78, "Ag–Au": 2.83, "La–Au": 3.15}, "neighbours": {"La": "6 Au at 3.15 Å and 8 Ag (4 at 3.34, 2 at 3.40 and 2 at 3.43 Å)", "Ag": "5 Au at 2.83 to 3.01 Å, 2 Ag at 3.00 Å and 4 La (2 at 3.34, 1 at 3.40 and 1 at 3.43 Å)", "Au": "1 Au at 2.78 Å, 5 Ag at 2.83 to 3.01 Å and 3 La at 3.15 Å"}, "lowest_mixture_of_other_formulas": [{"formula": "LaAu2", "space_group": "P6/mmm", "share_of_atoms": 0.6, "formation_energy_eV_per_atom": -0.885, "structure_is_by_analogy": true}, {"formula": "Ag", "share_of_atoms": 0.4}], "energy_above_that_mixture_meV_per_atom": 76}, "structure": {"cell": {"a": 8.835, "b": 4.985, "c": 5.336, "beta": 111.56}, "sites": [["La", "2a", 0, 0, 0], ["Ag", "4i", 0.2597, 0, 0.6621], ["Au", "4i", 0.383, 0, 0.241]], "relaxed_in": "r²SCAN", "before_relaxation": {"source": "a calculated one from the Alexandria database", "space_group": "P-1", "cell": {"a": 5.036, "b": 5.079, "c": 5.391, "alpha": 70.86, "beta": 89.06, "gamma": 60.31}, "sites": [["La", "1a", 0, 0, 0], ["Ag", "2i", 0.2591, 0.4876, 0.6584], ["Au", "2i", 0.3798, 0.2313, 0.237]]}}, "notes_on_the_results": {"notes": ["The crystal's relaxation began in space group P-1 with 5 atoms in the primitive cell, and ended within 0.03 Å of the higher symmetry of space group C2/m.", "No lower state came from starting with parallel or opposed spins."]}, "run_times": {"relaxation_and_ground_state": ["The learned potential PET-MAD, first guess at the structure, which DFT may not use (5 atoms): 14 s on 4 vCPUs (AMD EPYC).", "r²SCAN single point, 5 runs (5 atoms): from 13 s (336 k-points, light settings) to 17 s (7×7×7 k-mesh, light settings) on 4 vCPUs (Intel Xeon), summing to 74 s.", "r²SCAN single point, 7 runs (spin-polarised, light settings): from 4 s (5 atoms, 7×7×7 k-mesh) to 18 s (10 atoms, 168 k-points) on 16 vCPUs, summing to 69 s.", "r²SCAN relaxation, 2 runs (5 atoms, 7 steps): 31 s (384 k-points) and 59 s (800 k-points) on 16 vCPUs (Intel Xeon).", "r²SCAN single point with band energies (5 atoms, 448 k-points, bands at 1,063 k-points): 16 s on 16 vCPUs (Intel Xeon).", "r²SCAN single point with density of states (5 atoms, 180 k-points, 1,440-point k-mesh for the density of states): 6 s on 16 vCPUs (AMD EPYC).", "r²SCAN+SOC single point with density of states (5 atoms, 180 k-points, 1,440-point k-mesh for the density of states): 51 s on 16 vCPUs (Intel Xeon).", "Together these used 68 vCPU-minutes."]}}